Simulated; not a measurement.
{"series": "Ti(CH3)Cl3* + AlH3* → Ti(CH3)Cl2* + AlH3Cl*, on the clean faces of conductors", "what_changes": "the face", "about": "These values are gathered from the members' own records, and the series may have further members that aren't given here. A pair of members is compared in the methods that have both. The methods disagree on it if two put it in opposite orders, each by more than any stated margin, and it's otherwise too close to tell if one is within that margin. Signs are counted likewise. A percentage is null where the mean size is within the margin. Agreement between methods doesn't show that they're right.", "quantities": [{"quantity": "the reaction's energy, in eV", "methods_and_checks": ["Plane-wave PAW DFT. rev-vdW-DF2 made the structures and vibrations, from starts that learned potentials proposed, and r²SCAN+rVV10, optB88-vdW and RPBE are single points on those structures. optB88-vdW is close kin to rev-vdW-DF2, so their agreement shows little, and RPBE has no dispersion, so it binds large fragments too weakly. A star marks what is adsorbed. Each fragment is alone in its cell on a clean face, where a film that grows is crowded and rough. Energies are electronic, with no zero-point energy unless they say so. Against 9 binding energies of H, O and small molecules on Ru, Rh and Ir, derived from measurements, the mean absolute error was 0.33 eV (29% of the mean size) in rev-vdW-DF2, 0.49 (43%) in r²SCAN+rVV10, 0.33 (29%) in optB88-vdW and 0.29 (25%) in RPBE. In rev-vdW-DF2, all of them were too strong. RPBE's error is mostly that of NH₃ and two alkanes, which it binds too weakly or not at all. In rev-vdW-DF2, 7 differences between them of over 0.2 eV (0.61 on average) were 25% off, and 100% had the right sign. So rev-vdW-DF2 missed our pass mark (0.2 eV and 25%, with differences under 50% off and 85% right in sign). Trends between faces are barely tested. No measured case had a halogen, a precursor or a large ligand, or was on Mo or a compound. In all 26 whole reactions that were checked against tabulated enthalpies (of metal halides, carbonyls and RuO₄), all four methods put the way from the gaseous precursor to the film too far uphill, by a mean 1.6 to 1.9 eV a molecule (47% to 57% of the mean size). Their spread doesn't show this error, and how it's shared among the steps is unknown."], "members": [{"member": "Al₃Ti(110)", "note": "Ti(CH3)Cl2* has a moment in r²SCAN+rVV10 that differs from rev-vdW-DF2's by over 2 μB, so that energy may include the slab's own magnetism.", "rev-vdW-DF2": 0.24, "r²SCAN+rVV10": 0.1, "optB88-vdW": 0.28, "RPBE": 0.14}, {"member": "γ-TiAl(110)", "note": "AlH3Cl* is 0.11 eV higher in rev-vdW-DF2 in the lowest pose found with no bond past the usual limit. Ti(CH3)Cl2* has a moment, but r²SCAN+rVV10 would make the whole slab a magnet. So that method ran without spin, and its energy includes rev-vdW-DF2's change with spin, of -0.01 eV. Ti(CH3)Cl2* has a moment in RPBE that differs from rev-vdW-DF2's by over 2 μB, so that energy may include the slab's own magnetism.", "rev-vdW-DF2": -0.12, "r²SCAN+rVV10": -0.12, "optB88-vdW": -0.13, "RPBE": -0.33}], "agreement": {"margin": 0.05, "all methods but RPBE": {"on_each_member's_sign": {"agree": 2, "disagree": 0}, "on_each_pair's_order": {"agree": 1, "disagree": 0}}, "all methods": {"on_each_member's_sign": {"agree": 2, "disagree": 0}, "on_each_pair's_order": {"agree": 1, "disagree": 0}}, "r²SCAN+rVV10 against rev-vdW-DF2": {"on_each_member's_sign": {"agree": 2, "disagree": 0}, "on_each_pair's_order": {"agree": 1, "disagree": 0}, "mean_difference": -0.07, "mean_absolute_difference_as_percent_of_the_mean_size": 38.9, "mean_absolute_difference_in_changes_between_members_as_percent_of_their_mean_size": 38.9}, "optB88-vdW against rev-vdW-DF2": {"on_each_member's_sign": {"agree": 2, "disagree": 0}, "on_each_pair's_order": {"agree": 1, "disagree": 0}, "mean_difference": 0.015, "mean_absolute_difference_as_percent_of_the_mean_size": 13.9, "mean_absolute_difference_in_changes_between_members_as_percent_of_their_mean_size": 13.9}, "RPBE against rev-vdW-DF2": {"on_each_member's_sign": {"agree": 2, "disagree": 0}, "on_each_pair's_order": {"agree": 1, "disagree": 0}, "mean_difference": -0.155, "mean_absolute_difference_as_percent_of_the_mean_size": 86.1, "mean_absolute_difference_in_changes_between_members_as_percent_of_their_mean_size": 30.6}}}, {"quantity": "the barrier, as the rise from the reactants to the highest of them, the top and the products, in eV", "methods_and_checks": ["Plane-wave PAW DFT. rev-vdW-DF2 made the structures and vibrations, from starts that learned potentials proposed, and r²SCAN+rVV10, optB88-vdW and RPBE are single points on those structures. optB88-vdW is close kin to rev-vdW-DF2, so their agreement shows little, and RPBE has no dispersion, so it binds large fragments too weakly. A star marks what is adsorbed. Each fragment is alone in its cell on a clean face, where a film that grows is crowded and rough. Energies are electronic, with no zero-point energy unless they say so. Against 15 barriers of small molecules on Ru, Rh, Ir and NiAl, derived from measurements (three are those of functionals that match molecular beams, one of them RPBE), the mean absolute error was 0.41 eV (46% of the mean size) in rev-vdW-DF2, 0.50 (55%) in r²SCAN+rVV10, 0.35 (39%) in optB88-vdW and 0.16 (18%) in RPBE. On average rev-vdW-DF2 put the 7 from the gas 0.56 eV (77%) too low, the 5 splittings on the surface 0.29 eV (31%) too low and the 3 recombinations 0.28 eV (22%) too high. In rev-vdW-DF2, 29 differences between them of over 0.2 eV (0.87 on average) were 58% off, and 86% had the right sign. So rev-vdW-DF2 missed our pass mark (0.2 eV and 25%, with differences under 50% off and 85% right in sign). RPBE met it. Trends between faces are barely tested. No measured case had a halogen, a precursor or a large ligand, or was on Mo or a silicide. In all 26 whole reactions that were checked against tabulated enthalpies (of metal halides, carbonyls and RuO₄), all four methods put the way from the gaseous precursor to the film too far uphill, by a mean 1.6 to 1.9 eV a molecule (47% to 57% of the mean size). Their spread doesn't show this error, and how it's shared among the steps is unknown."], "members": [{"member": "Al₃Ti(110)", "note": "Ti(CH3)Cl2* has a moment in r²SCAN+rVV10 that differs from rev-vdW-DF2's by over 2 μB, so that energy may include the slab's own magnetism.", "rev-vdW-DF2": 0.67, "r²SCAN+rVV10": 0.72, "optB88-vdW": 0.69, "RPBE": 0.81}, {"member": "γ-TiAl(110)", "note": "AlH3Cl* is 0.11 eV higher in rev-vdW-DF2 in the lowest pose found with no bond past the usual limit. Ti(CH3)Cl2* has a moment, but r²SCAN+rVV10 would make the whole slab a magnet. So that method ran without spin, and its energy includes rev-vdW-DF2's change with spin, of -0.01 eV. Ti(CH3)Cl2* has a moment in RPBE that differs from rev-vdW-DF2's by over 2 μB, so that energy may include the slab's own magnetism.", "rev-vdW-DF2": 1.16, "r²SCAN+rVV10": 1.29, "optB88-vdW": 1.06, "RPBE": 1.03}], "agreement": {"margin": 0.05, "all methods but RPBE": {"on_each_member's_sign": {"agree": 2, "disagree": 0}, "on_each_pair's_order": {"agree": 1, "disagree": 0}}, "all methods": {"on_each_member's_sign": {"agree": 2, "disagree": 0}, "on_each_pair's_order": {"agree": 1, "disagree": 0}}, "r²SCAN+rVV10 against rev-vdW-DF2": {"on_each_member's_sign": {"agree": 2, "disagree": 0}, "on_each_pair's_order": {"agree": 1, "disagree": 0}, "mean_difference": 0.09, "mean_absolute_difference_as_percent_of_the_mean_size": 9.8, "mean_absolute_difference_in_changes_between_members_as_percent_of_their_mean_size": 16.3}, "optB88-vdW against rev-vdW-DF2": {"on_each_member's_sign": {"agree": 2, "disagree": 0}, "on_each_pair's_order": {"agree": 1, "disagree": 0}, "mean_difference": -0.04, "mean_absolute_difference_as_percent_of_the_mean_size": 6.6, "mean_absolute_difference_in_changes_between_members_as_percent_of_their_mean_size": 24.5}, "RPBE against rev-vdW-DF2": {"on_each_member's_sign": {"agree": 2, "disagree": 0}, "on_each_pair's_order": {"agree": 1, "disagree": 0}, "mean_difference": 0.005, "mean_absolute_difference_as_percent_of_the_mean_size": 14.8, "mean_absolute_difference_in_changes_between_members_as_percent_of_their_mean_size": 55.1}}}]}